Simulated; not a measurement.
{"formula": "MnPt4Zn3", "space_group": "I4/mmm", "property": "magnetic ground state among collinear orders", "method": {"name": "r²SCAN", "program": "dft", "known_error": "On metals of V to Ni other than oxides and halides in our tests, it told rightly whether a magnet has a net moment or is an antiferromagnet in 82 of 96, made strong magnets' net moments 14% too large on average, and gave moments to 13 of 22 that have no magnetic order. Its competing phases and elements may have used any of our builds. Put on one zero, their energies agreed within 0.13 meV per atom in nine of ten, but about one magnetic run in fifty ended in another state."}, "notes": ["The moments are spins alone, and a site's is that within a sphere whose radius is about 0.4 of its atom's shortest bond.", "The values with spin–orbit coupling rest on a further run, with no atom moved and the spins started along c. All the others leave it out.", "Plain r²SCAN's moments in the antiferromagnetic metals that we tested were about right where the measured ones are large, but 1 to 2 μB too high where those are about 2 μB or less. Plain r²SCAN also gives moments, small or large, to many metals that have no magnetic order."], "caution": "Some of these results are doubtful; see the notes after them.", "values": {"magnetic_order": "antiferromagnetic", "kind_of_order_is_decided_in_this_method": true, "net_moment_μB_per_formula_unit": 0.0, "site_moments_μB": {"Mn": [4.03, -4.03], "Pt": [0.1, -0.1]}, "with_spin_orbit": {"sizes_of_spin_moments_μB": {"Mn": 4.02}}, "without_it_on_the_same_k_points": {"sizes_of_spin_moments_μB": {"Mn": 4.04}}, "list_of_orders": [{"order": "the ground state's order (spins opposed in none of the Mn–Mn pairs at 4.04 Å and all at 7.57 Å)", "energy_meV_per_magnetic_atom": -59}, {"order": "spins opposed in half of the Mn–Mn pairs at 4.04 Å and half at 7.57 Å", "energy_meV_per_magnetic_atom": -11.9}, {"order": "parallel spins", "energy_meV_per_magnetic_atom": 0}, {"order": "spins opposed in all of the Mn–Mn pairs at 4.04 Å and half at 7.57 Å", "energy_meV_per_magnetic_atom": 22}]}, "structure": {"cell": {"a": 4.045, "c": 14.011}, "sites": [["Mn", "2a", 0, 0, 0], ["Pt", "8g", 0, 0.5, 0.1268], ["Zn", "2b", 0, 0, 0.5], ["Zn", "4e", 0, 0, 0.2507]], "relaxed_in": "r²SCAN", "starting_structure": "a calculated one from the Alexandria database"}, "ground_state": {"method": "r²SCAN", "program": "dft", "energy_above_hull_meV_per_atom": 3}, "notes_on_the_results": {"notes": ["By their coarse meshes of k-points, the list's energies can be several meV off.", "Spins are parallel out to 5.72 Å, and opposed in all of the Mn–Mn pairs at 7.57 Å and in none at 8.09 Å. The spins form alternating (001) layers, 7.0 Å apart.", "This is the lowest state found from four collinear starts. The list's distances and energies, per Mn, are from rougher runs with fewer k-points, on the structure relaxed from parallel spins. With the full k-points, and relaxed only where that promised a gain, this state lies 52 meV per Mn below parallel spins. Relaxing this order promised next to no gain, so its structure is the one to which the parallel start relaxed."]}}